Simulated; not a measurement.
{"formula": "ScZr2Ru2", "space_group": "Cmcm", "property": "orbital make-up of the electronic states", "method": {"name": "r²SCAN, with Löwdin's projections of the states", "program": "our DFT code", "known_error": "In our tests on 61 crystals, our DFT code and VASP agreed within 0.05 eV on a centre and 1 point on a share nine times in ten, but another choice of orbitals often changes a share by 10 to 60% of itself, and typically moves a centre by 0.1 eV, or by 0.3 for an early metal's d and 0.7 for a metal's p."}, "notes": ["Our DFT code projects the states on free atoms' orbitals, made orthogonal by Löwdin's method, and our own script averages over energy, so counts and shares are approximate.", "A shell's centre is the mean energy of the middle 80% of its filled states, over all its element's atoms, and its marks are the means around their 10% and 90% points. Its count includes its share of the bonds, so a formally empty shell has one too.", "Energies are from the Fermi level, and states are counted down to −12 eV, or −17 for Sc 3d and Zr 4d. A shell may have gaps between its marks, so its centre is a mean and needn't be a level. Weight in a distant band can pull a mark far out, and the centre too.", "Densities of states are of both spins, and are converged to about 5%, except beside narrow peaks and in dips. Those at the Fermi level are averaged over about 0.1 eV, so beside a steep edge they take in its tail.", "The rest of the states lies in shells that aren't named, such as most elements' outer s, or in no orbital, as between the atoms. Most metals' empty p shells aren't projected on, so their neighbours' counts and shares take in part of that weight.", "The d shell of Sc is wide enough to take in part of the neighbours' states, so its weight in the filled states and at the Fermi level can be too high."], "values": {"filled_shells": {"Sc 3d": {"electrons_per_atom": 1.7, "centre_eV": -1.92, "lower_mark_eV": -3.5, "upper_mark_eV": -0.4}, "Zr 4d": {"electrons_per_atom": 3.0, "centre_eV": -2.2, "lower_mark_eV": -3.8, "upper_mark_eV": -0.5}, "Ru 4d": {"electrons_per_atom": 7.4, "centre_eV": -2.34, "lower_mark_eV": -3.6, "upper_mark_eV": -1.1}}, "states_at_the_fermi_level_per_eV_per_atom": 0.41, "mean_states_per_eV_per_atom_in_ranges_from_the_fermi_level": {"−1.5 to 0 eV": 0.88, "−0.3 to 0 eV": 0.49, "0 to 0.3 eV": 0.35, "0 to 1.5 eV": 0.72}, "shares_at_the_fermi_level_percent": {"Zr 4d": 44, "Ru 4d": 21, "Sc 3d": 14, "the rest": 21}, "states_at_the_fermi_level_per_eV_per_atom_of_its_element": {"Sc 3d": 0.29, "Zr 4d": 0.45, "Ru 4d": 0.22}}, "structure": {"cell": {"a": 3.283, "b": 23.525, "c": 4.725}, "sites": [["Sc", "4c", 0, 0.1424, 0.25], ["Zr", "4c", 0, 0.7665, 0.25], ["Zr", "4c", 0, 0.9513, 0.25], ["Ru", "4c", 0, 0.3562, 0.25], ["Ru", "4c", 0, 0.5468, 0.25]], "relaxed_in": "r²SCAN", "starting_structure": "a calculated one from the Alexandria database"}, "ground_state": {"method": "r²SCAN", "program": "our DFT code", "energy_above_hull_meV_per_atom": 26, "magnetic_order": "none"}, "notes_on_the_results": {"notes": ["Within 1.5 eV of the Fermi level the density of states, per eV and atom and averaged over about 0.1 eV, is highest (1.56) at the lower end of that range. Within 1.5 eV of the Fermi level it is lowest (0.33) at +0.20 eV."]}, "run_times": {"this_property": ["Our DFT code, r²SCAN single point with density of states (10 atoms, 968 k-points, 5,600-point k-mesh for the density of states): 63 s on 16 vCPUs (AMD EPYC)."]}}